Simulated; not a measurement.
{"formula": "GaAlF4", "space_group": "C2/m", "property": "orbital make-up of the electronic states", "method": {"name": "r²SCAN+rVV10, with Löwdin's projections of the states", "program": "our DFT code", "known_error": "In our tests on 61 crystals, our DFT code and VASP agreed within 0.05 eV on a centre and 1 point on a share nine times in ten, but another choice of orbitals often changes a share by 10 to 60% of itself, and typically moves a centre by 0.1 eV, or by 0.3 for an early metal's d and 0.7 for a metal's p."}, "notes": ["Our DFT code projects the states on free atoms' orbitals, made orthogonal by Löwdin's method, and our own script averages over energy, so counts and shares are approximate.", "A shell's centre is the mean energy of the middle 80% of its filled states, over all its element's atoms, and its marks are the means around their 10% and 90% points. Its count includes its share of the bonds, so a formally empty shell has one too.", "What a shell has below the lowest energy that is counted, as in the 2s bands of N, O and F, is left out, so its count can be short.", "Energies are from the valence-band top, and states are counted down to −12 eV, or −17 for Ga 4s. A shell may have gaps between its marks, so its centre is a mean and needn't be a level. Weight in a distant band can pull a mark far out, and the centre too.", "The shares of the highest filled and the lowest empty state are means over any states that are degenerate with them. Those within 0.3 eV can differ, since a flatter band nearby can outweigh that state.", "The rest of the states lies in shells that aren't named, such as most elements' outer s, or in no orbital, as between the atoms.", "The remaining notes are on the crystal's structure and ground state.", "The gap of a halide in r²SCAN+rVV10 is typically 25 to 35% too narrow, by our tests."], "caution": "The crystal's structure or ground state is in some doubt; see the notes after the results.", "structure": {"cell": {"a": 7.101, "b": 6.999, "c": 6.988, "beta": 115.87}, "sites": [["Ga", "4i", 0.2404, 0, 0.4446], ["Al", "4e", 0.25, 0.25, 0], ["F", "4g", 0, 0.2977, 0], ["F", "4i", 0.1719, 0, 0.9305], ["F", "8j", 0.1432, 0.3085, 0.725]], "relaxed_in": "r²SCAN+rVV10", "starting_structure": "a calculated one from the Alexandria database"}, "values": {"filled_shells": {"Ga 4s": {"electrons_per_atom": 1.7, "centre_eV": -1.59, "lower_mark_eV": -6.2, "upper_mark_eV": -0.1}, "Ga 4p": {"electrons_per_atom": 0.5, "centre_eV": -3.56, "lower_mark_eV": -6.1, "upper_mark_eV": -0.4}, "Al 3p": {"electrons_per_atom": 0.5, "centre_eV": -6.14, "lower_mark_eV": -7.6, "upper_mark_eV": -3.5}, "F 2p": {"electrons_per_atom": 5.6, "centre_eV": -4.68, "lower_mark_eV": -7.0, "upper_mark_eV": -3.2}}, "shares_within_0.3_eV_of_the_valence_band_top_percent": {"Ga 4s": 72, "F 2p": 19, "Ga 4p": 7, "Al 3p": 1, "the rest": 1}, "shares_within_0.3_eV_of_the_conduction_band_bottom_percent": {"Ga 4p": 82, "F 2p": 7, "Al 3p": 1, "Ga 4s": 1, "the rest": 9}, "shares_of_the_highest_filled_state_percent": {"Ga 4s": 81, "F 2p": 12, "Ga 4p": 6, "Al 3p": 1, "the rest": 1}, "shares_of_the_lowest_empty_state_percent": {"Ga 4p": 84, "F 2p": 7, "the rest": 10}}, "ground_state": {"method": "r²SCAN+rVV10", "program": "our DFT code", "energy_above_hull_meV_per_atom": 136, "magnetic_order": "none"}, "notes_on_the_results": {"notes": ["The remaining notes are on the crystal's structure and ground state.", "Another structure of this formula, one built by analogy with a form of TlAlF₄, in space group C2/c, lies 11 meV per atom below the crystal."]}, "run_times": {"this_property": ["Our DFT code, r²SCAN+rVV10 single point with density of states (12 atoms, 144 k-points, 1,296-point k-mesh for the density of states): 18 s on 16 vCPUs (AMD EPYC)."]}}